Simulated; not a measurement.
{"formula": "URh2B2C", "space_group": "I4/mmm", "property": "magnetic ground state among collinear orders", "method": {"name": "r²SCAN", "program": "dft", "known_error": "On compounds of Ce, Yb and the actinides in our tests, it told rightly whether a magnet has a net moment or is an antiferromagnet in 29 of 41, and gave moments to 30 of 43 that have no magnetic order."}, "notes": ["The moments are spins alone, and a site's is that within a sphere whose radius is about 0.4 of its atom's shortest bond.", "The values with spin–orbit coupling rest on a further run, with no atom moved and the spins started along c. All the others leave it out.", "A partly filled 5f shell has several states in r²SCAN, and a calculation can end in one that is up to 0.1 eV per atom above the lowest, with another gap and another ranking of the magnetic orders. In our tests, r²SCAN's volumes for metals with moments on uranium ran from 4% too small to 7% too large.", "The moments on uranium are the spins alone, without the orbital moment, which opposes the spin and is usually as large or larger. The real moments on uranium, and their order, may be quite different, and in many such metals they vanish.", "DFT can miss strong correlation in the 5f bands of uranium, so the real states at the Fermi level may be quite different.", "r²SCAN can give a metal moments that are too large, or that the real one lacks, and can choose the wrong order."], "caution": "Some of these results are doubtful; see the notes after them.", "values": {"magnetic_order": "antiferromagnetic", "kind_of_order_is_decided_in_this_method": false, "net_moment_μB_per_formula_unit": 0.0, "site_moments_μB": {"U": [1.99, -1.99], "Rh": [0.04, -0.04]}, "with_spin_orbit": {"sizes_of_spin_moments_μB": {"U": 1.81}}, "without_it_on_the_same_k_points": {"sizes_of_spin_moments_μB": {"U": 1.99}}, "list_of_orders": [{"order": "parallel spins", "energy_meV_per_magnetic_atom": 0}, {"order": "the ground state's order (spins opposed in half of the U–U pairs at 3.81 Å, all at 5.39 Å and half at 5.77 Å)", "energy_meV_per_magnetic_atom": 8.6}, {"order": "spins opposed in half of the U–U pairs at 3.81 Å, half at 5.39 Å and half at 5.77 Å", "energy_meV_per_magnetic_atom": 33}, {"order": "spins opposed in all of the U–U pairs at 3.81 Å, none at 5.39 Å and half at 5.77 Å", "energy_meV_per_magnetic_atom": 49}]}, "structure": {"cell": {"a": 3.806, "c": 10.205}, "sites": [["U", "2a", 0, 0, 0], ["Rh", "4d", 0, 0.5, 0.25], ["B", "4e", 0, 0, 0.3523], ["C", "2b", 0, 0, 0.5]], "relaxed_in": "r²SCAN", "starting_structure": "a calculated one from the Materials Project"}, "ground_state": {"method": "r²SCAN", "program": "dft", "energy_above_hull_meV_per_atom": 0}, "notes_on_the_results": {"notes": ["By their coarse meshes of k-points, the list's energies can be several meV off.", "The magnetic order is undecided, since the lowest states are too close to rank with confidence. One of them has a net moment of 2.2 μB per formula unit, and the values are for another. Spins are opposed in half of the U–U pairs at 3.81 Å and in all at 5.38 Å. The spins form alternating (101) layers, 3.6 Å apart.", "This is the lowest state found from six collinear starts. The list's distances and energies, per U, are from rougher runs with fewer k-points, on the structure relaxed from parallel spins. With the two compared states relaxed and with the full k-points, this state lies 0.4 meV per U below parallel spins. The list leaves out further states, from +96 up.", "In its magnetic order, a distortion strains the crystal by up to 0.9% and shifts atoms by up to 0.01 Å, which is averaged out in the structure that is given."]}}